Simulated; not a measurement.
{"formula": "Hf3Pd4Sb4", "space_group": "I-42m", "property": "elastic stiffness", "method": {"name": "r²SCAN, from the stresses under strains of about 1% with the atoms relaxed, at 0 K", "program": "dft", "known_error": "In our tests of r²SCAN on semiconductors and insulators without moments, the bulk modulus was typically 6% from the measured one (167 crystals), and the shear modulus 4%, mostly too high (57)."}, "notes": ["The constants are the independent ones, in Voigt's notation, with x along a and y in the plane of a and b.", "The first three moduli are a polycrystal's, as Hill's means of Reuss's and Voigt's bounds, and they give the sound speeds and the Debye temperature. The hydrostatic bulk modulus is a single crystal's, in the limit of zero pressure. The minimum conductivity is Cahill's estimate of what vibrations alone would carry in the same solid fully disordered, at high temperature, and isn't the crystal's.", "An elastically stable crystal can still have unstable vibrations.", "The values leave out spin–orbit coupling."], "caution": "The crystal's structure or ground state is in some doubt; see the notes after the results.", "values": {"bulk_modulus_GPa": 115, "shear_modulus_GPa": 46.4, "young_modulus_GPa": 123, "poisson_ratio": 0.32, "elastically_stable": true, "elastic_constants_GPa": {"C11": 162, "C12": 92.6, "C13": 90.8, "C33": 163, "C44": 53.2, "C66": 60.0}, "density_g_per_cm3": 9.66, "hydrostatic_bulk_modulus_GPa": 115, "bulk_modulus_bounds_GPa": [115, 115], "shear_modulus_bounds_GPa": [45.3, 47.5], "universal_anisotropy_index": 0.25, "bulk_over_shear_modulus": 2.48, "young_moduli_along_x_y_z_GPa": [96.2, 96.2, 98.5], "linear_compressibilities_along_x_y_z_per_TPa": [2.88, 2.88, 2.93], "longitudinal_sound_speed_km_per_s": 4.28, "transverse_sound_speed_km_per_s": 2.19, "mean_sound_speed_km_per_s": 2.46, "debye_temperature_K": 258, "minimum_lattice_thermal_conductivity_W_per_m_K": 0.6}, "structure": {"cell": {"a": 6.326, "c": 12.442}, "sites": [["Hf", "2a", 0, 0, 0], ["Hf", "4d", 0, 0.5, 0.25], ["Pd", "8i", 0.2393, 0.2393, 0.1292], ["Sb", "4c", 0, 0.5, 0], ["Sb", "4e", 0, 0, 0.2608]], "relaxed_in": "r²SCAN", "starting_structure": "a calculated one from the Open Quantum Materials Database"}, "ground_state": {"method": "r²SCAN", "program": "dft", "energy_above_hull_meV_per_atom": 0, "magnetic_order": "none"}, "notes_on_the_results": {"notes": ["The remaining notes are on the crystal's structure and ground state.", "Without spin–orbit coupling, a narrow gap in r²SCAN of a compound of Sb, Te, Hg or Tl can be too wide as well as too narrow."]}, "run_times": {"this_property": ["r²SCAN relaxation in a fixed cell for the elastic constants, 5 runs (11 atoms, 200 k-points): from 9 s (1 step) to 55 s (4 steps) on 16 vCPUs (AMD EPYC), summing to 3.0 min."]}}